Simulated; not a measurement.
{"formula": "Sr2Co2GaC", "space_group": "Immm", "property": "Bader charges", "method": {"name": "r²SCAN, with Bader's analysis of the density", "program": "our DFT code", "known_error": "In our tests on over 100 crystals, our DFT code's and VASP's mean charges of an element differed by 0.01 e in the median, and by about 0.3 e at most, in perchlorates, where our DFT code's match a calculation with all the electrons."}, "notes": ["A Bader charge is not an oxidation state: in a salt it's usually smaller, and in an alloy it also counts how the atoms share the space.", "Our own script averages the atoms' charges, and gives any maximum of the density on a bond between two like atoms of a non-metal or metalloid to those atoms.", "Electrons between the atoms, as in an electride, count as an atom's unless the density has a maximum there.", "The remaining notes are on the crystal's structure and ground state.", "r²SCAN puts the magnetic metals Cr, Fe and Co too low in energy beside many of their compounds, so one that has been made can seem unstable, most of all where that element is among its competing phases.", "r²SCAN can give a metal moments that are too large, or that the real one lacks, and can choose the wrong order."], "values": {"mean_charges_e": {"Sr": 1.35, "Co": -0.38, "Ga": -0.52, "C": -1.41}, "mean_basin_volumes_Å3": {"Sr": 19.9, "Co": 19.3, "Ga": 25.1, "C": 16.1}}, "structure": {"cell": {"a": 4.164, "b": 6.083, "c": 9.455}, "sites": [["Sr", "4i", 0, 0, 0.3123], ["Co", "4g", 0, 0.2068, 0], ["Ga", "2b", 0, 0.5, 0.5], ["C", "2d", 0.5, 0, 0.5]], "relaxed_in": "r²SCAN", "starting_structure": "a calculated one, made by putting other elements into a structure from the Materials Project or the Crystallography Open Database and relaxing it with the learned potential PET-OMat"}, "ground_state": {"method": "r²SCAN", "program": "our DFT code", "energy_above_hull_meV_per_atom": 93, "magnetic_order": "antiferromagnetic"}, "run_times": {"this_property": ["Our DFT code, r²SCAN single point with Bader charges (12 atoms, 384 k-points, spin-polarised): 61 s on 16 vCPUs (AMD EPYC)."]}}